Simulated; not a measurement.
{"formula": "Sb2Te3", "space_group": "R-3m", "property": "the electronic and static permittivities, Born charges and optical vibrations at Γ", "method": {"name": "the dielectric response, starting from the crystal as relaxed in B3LYP", "program": "our DFT code", "as_run": ["Our DFT code calculated the response to a field and the vibrations at Γ by perturbation theory in B3LYP, for the relaxed crystal. The force constants come from a coarser k-mesh than usual, and are corrected by the change that r²SCAN shows between the two."], "in_general": "Perturbation theory gives the electronic permittivity and, except in most magnets, the Born charges. Where it can't take the ground state's functional, another stands in. Harmonic vibrations give the ions' part. Against measurements, r²SCAN's electronic permittivity was typically 5% off (HSE06's 2%), at worst 31% high or 66% low, and the top frequency 3%. Across 120 crystals, r²SCAN's static permittivity was typically 4% off below 20, and 21% above. Our DFT code gives the electrons' response and force constants. A repeat uses VASP. Our own scripts take slopes where runs give only forces or Berry phases, impose symmetry and sum rules, find the modes, and apply Gonze and Lee's formulas."}, "notes": ["Our DFT code calculated the response to a field and the vibrations at Γ by perturbation theory in B3LYP, for the relaxed crystal. The force constants come from a coarser k-mesh than usual, and are corrected by the change that r²SCAN shows between the two."], "caution": "Some of these results are doubtful; see the notes after them.", "values": {"electronic_permittivity": null, "static_permittivity": null, "refractive_index": null, "birefringence": null, "lowest_optical_vibration_at_Γ_in_cm⁻¹": null, "highest_vibration_at_Γ_without_the_longitudinal_shift_in_cm⁻¹": null, "highest_vibration_at_Γ_with_the_longitudinal_shift_in_cm⁻¹": null}, "structure": {"cell": {"a": 4.386, "c": 43.717}, "sites": [["Sb", "6c", 0, 0, 0.3799], ["Te", "3a", 0, 0, 0], ["Te", "6c", 0, 0, 0.2485]], "relaxed_in": "B3LYP", "starting_structure": "a measured one from the Crystallography Open Database"}, "notes_on_the_results": {"notes": ["This tool's values are printed only as calculated, and are too unsure to count as results. The response to a field didn't converge with the k-points of our usual mesh, nor with those of a finer one.", "Electronic permittivity ε∞, with the ions held: 19.88 in the plane of a and b and 3.09 along c, with a mean of 14.29. Well below the gap and above the vibrations, the mean gives a refractive index of 3.780, and the birefringence is 2.701, with the lower index for a field along c.", "Born charges in e, as means over directions: Sb +6.06 (principal values +0.63, +8.78 and +8.78), Te1 −4.72 (principal values −6.67, −6.67 and −0.83), Te2 −3.70 (principal values −5.44, −5.44 and −0.21).", "The static permittivity is too unsure to count as a result. A vibration at Γ is imaginary, at 24i cm⁻¹, so in B3LYP the crystal would distort, unless zero-point motion or heat holds it. The ions' response holds only at a minimum. Moving the atoms along the vibration at 24i cm⁻¹ would lower the space group to Cm or C2, or further, depending on how its components are combined. From the electrons and the real vibrations alone, the static permittivity would be 20.8 in the plane of a and b and 3.22 along c, with a mean of 14.9.", "Optical vibrations at Γ, without the longitudinal shift, in cm⁻¹: 24i* (×2), 39 (×2), 61, 99* (×2), 104 (×2), 111*, 159*, 169. Those marked * are infrared-active. The lowest one's kinetic energy is 59% Sb and 41% Te, and the highest one's 63% Sb and 37% Te. With the field that a long polar wave brings, the polar vibrations reach 161 cm⁻¹ at most, so the highest frequency is still the 169 of one that isn't polar.", "By site, the lowest vibration's kinetic energy is 59% Sb, 27% Te1 and 14% Te2."], "on_the_method": {"caveats": ["This tool's values are printed only as calculated, and are too unsure to count as results.", "The static permittivity is too unsure to count as a result. A vibration at Γ is imaginary, at 24i cm⁻¹, so in B3LYP the crystal would distort, unless zero-point motion or heat holds it.", "Its layers, chains or molecules are all but unbound in this functional, so its volume probably depends on where the relaxation stopped."]}}, "run_times": {"this_calculation": ["Our DFT code, B3LYP DFPT Γ-point phonons with their ground state (5 atoms, 64 k-points): 14 min on 32 vCPUs (AMD EPYC).", "Our DFT code, r²SCAN DFPT Γ-point phonons with their ground state, 2 runs (5 atoms): 63 s (98 k-points) and 75 s (64 k-points) on 16 vCPUs (AMD EPYC).", "Our DFT code, B3LYP single point (5 atoms, 49 k-points): 22 s on 16 vCPUs (AMD EPYC).", "Our DFT code, B3LYP DFPT permittivity and Born charges with their ground state, 2 runs (5 atoms): 26 min (128 k-points) and 31 min (49 k-points) on 32 vCPUs (Intel Xeon).", "Our DFT code, r²SCAN DFPT permittivity and Born charges with their ground state (5 atoms, 49 k-points): 2.3 min on 4 vCPUs (Intel Xeon).", "Our DFT code, r²SCAN DFPT permittivity and Born charges with their ground state, 2 runs (5 atoms): 1.9 min (128 k-points) and 3.8 min (98 k-points, 864-point k-mesh for the field's response in a reduced basis) on 16 vCPUs.", "Together these used 40 vCPU-hours."]}}